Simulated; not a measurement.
{"step": "ScBr3* + Al* → ScBr2* + AlBr*", "covered_by": "Al*, 19 in the cell, or 16.4 a nm²", "face": "Al₃Sc(111)", "about": "Part of a network of reactions for the thermal atomic layer deposition of Al3Sc on itself. The slab was cut from the crystal at rev-vdW-DF2's lattice (a = 4.094 Å), and is 7.3 Å thick, with its lowest 50% of atoms held and Al and Sc outermost. In rev-vdW-DF2 it had the lowest surface energy of 9 endings of 5 low-index faces that aren't polar, each in its smallest cell, at chemical potentials midway between those of the film's equilibria with its two neighbouring solids. In rev-vdW-DF2's tests of this slab with Cl, CO and an adatom, a finer k-mesh than the energies' moved an energy of adsorption by up to 0.03 eV (2.3%), a wider cell (where the site was the same) by 0.04 eV (2.8%), and more held layers by 0.11 eV (7.6%), where the percentages are of those energies' mean size.", "method": "Plane-wave PAW DFT in our DFT code. rev-vdW-DF2 made the structures and vibrations, from starts that learned potentials proposed, and r²SCAN+rVV10, optB88-vdW and RPBE are single points on those structures. optB88-vdW is close kin to rev-vdW-DF2, so their agreement shows little. RPBE has no dispersion, so it binds large fragments too weakly, to the slab and to each other. A star marks what is adsorbed. Energies are electronic, with no zero-point energy unless they say so. PET-MAD ran with D3 dispersion. The slab is Al48Sc16, with its lowest 32 atoms held, in a cell of 1.16 nm² by 27.5 Å, with a dipole correction. Its k-mesh is 2×2 shifted for structures and 3×3 shifted for energies, which are extrapolated from a Gaussian smearing of 0.2 eV. Each energy had a search for lower electronic states. rev-vdW-DF2's also tested for a magnet, and the other methods have spin only where it found one. In a bond or a structure the slab's atoms are marked (s) and the layer's (l), and z is from the slab's highest atom under the layer alone. Atoms count as bonded within 1.22 times the sum of their covalent radii plus 0.1 Å, and hollows of different stacking aren't told apart. Wavenumbers are with the slab held still, so by the reduced mass the stretch of a bond to one of its atoms is too low, by up to about half where that atom is much the lighter. The layer is held still too, so the stretch of a heavy atom's bond to one of its light atoms can be several times too low. The layer serves as the surface. Its atoms stay near their places in the lowest arrangement found in which all touch the slab, and none of the slab's moves by over about 1.8 Å. Each energy is taken against that layer alone. Whatever the equation names is added to the whole layer. Whether such a layer would form, or last at a process's temperature, isn't tested here. Each reactant and product is at its lowest found, in a cell of its own with the whole layer.", "the_layer_alone_in_rev-vdW-DF2": {"copies_by_their_bonds": {"Al to 2 Al and 1 Sc": 5, "Al to 1 Al": 5, "Al to 1 Al and 1 Sc": 4, "Al to 1 Sc": 2, "Al to 3 Al": 2, "Al to 2 Al": 1}, "contacts_of_bonding_length_between_copies": {"Al–Al": 57}}, "search": "The learned potential PET-MAD began 18 scans and 40 guesses with the bonds half made, and refined the lowest. DFT tried 3 of its lowest paths, and a lower one may exist. Moves between sites are taken to be faster than the step.", "known_errors": ["Against 15 barriers of small molecules on Ru, Rh, Ir and NiAl, derived from measurements (three are those of functionals that match molecular beams, one of them RPBE), the mean absolute error was 0.41 eV (46% of the mean size) in rev-vdW-DF2, 0.50 (55%) in r²SCAN+rVV10, 0.35 (39%) in optB88-vdW and 0.16 (18%) in RPBE. On average rev-vdW-DF2 put the 7 from the gas 0.56 eV (77%) too low, the 5 splittings on the surface 0.29 eV (31%) too low and the 3 recombinations 0.28 eV (22%) too high. In rev-vdW-DF2, 29 differences between them of over 0.2 eV (0.87 on average) were 58% off, and 86% had the right sign. So rev-vdW-DF2 missed our pass mark (0.2 eV and 25%, with differences under 50% off and 85% right in sign). RPBE met it. Trends between faces are barely tested. No measured case had a halogen, a precursor or a large ligand, or was on Mo or a silicide.", "In all 26 whole reactions that were checked against tabulated enthalpies (of metal halides, carbonyls and RuO₄), all four methods put the way from the gaseous precursor to the film too far uphill, by a mean 1.6 to 1.9 eV a molecule (47% to 57% of the mean size). Their spread doesn't show this error, and how it's shared among the steps is unknown.", "That check is of clean faces. Among spectators only two values were checked, water's binding among O on Ru and CO's barrier to burning among O on Rh (with 0.44 of a layer, against the measured 0.5), and the mean absolute error was 0.18 eV (20% of the mean size) in rev-vdW-DF2, 0.33 (37%) in r²SCAN+rVV10, 0.18 (21%) in optB88-vdW and 0.27 (30%) in RPBE. These are too few for a pass.", "A lower arrangement may exist. A fragment that is no step's reactant has seldom had such a start.", "Of 161 random states and tops on covered faces, a search twice as long from another seed found one lower by over 0.1 eV for 29 (18%), by 1.12 eV at most, and only a higher one for 25. It found one for 1 of the 2 that had none.", "In 14 random cases with no spin in the narrower cells, VASP's r²SCAN+rVV10 gave the saddles' heights over their two ends within 0.008 eV of this program's on average (1.0% of their mean size), and 0.04 eV at worst."], "outcome": "The top is a saddle that was converged on DFT's forces, with a negative curvature along its mode. DFT relaxations from its two sides gave the structures before and after it. Those could stop at 0.05 eV/Å, so either may be a shelf and no true minimum.", "top_above_the_reactants_eV": {"covered": {"rev-vdW-DF2": 0.59, "r²SCAN+rVV10": 0.71, "optB88-vdW": 0.59, "RPBE": 0.77, "range": "0.18 eV, 27% of their mean size (0.12 eV without RPBE)"}, "clean": {"rev-vdW-DF2": 0.95, "r²SCAN+rVV10": 0.95, "optB88-vdW": 0.98, "RPBE": 0.71}}, "rise_of_the_top_from_the_clean_face_eV": {"rev-vdW-DF2": 0.2, "r²SCAN+rVV10": 0.76, "optB88-vdW": 0.12, "RPBE": 0.36, "range": "0.64 eV, 178% of their mean size (0.64 eV without RPBE)", "signs": "agree"}, "rates": {"about": "By transition-state theory, at kT/h over the highest in free energy of the top and the two sides, with no tunnelling, diffusion or count of equivalent paths. Where two fragments meet, a constant is per site, and is to be multiplied by both coverages. The adsorbate's atoms vibrate harmonically on a rigid slab, with imaginary modes and those under 50 cm⁻¹ raised to that, which understates the entropy of what is loosely bound. They leave out the layer's own vibrations and the entropy of its arrangements. The products apart have no energy here, so no rise to them is counted.", "°C": [200, 300, 400], "forward": {"rev-vdW-DF2_zero_point_change_to_the_top_eV": 0.0, "rev-vdW-DF2_prefactor_over_the_top_at_300_°C_per_s": "3.6e+12", "log10_rate_constant_per_s": {"rev-vdW-DF2": [6.3, 7.4, 8.2], "r²SCAN+rVV10": [5.0, 6.3, 7.2], "optB88-vdW": [6.3, 7.4, 8.2], "RPBE": [4.4, 5.8, 6.8], "range": [1.9, 1.6, 1.4], "range_without_RPBE": [1.3, 1.1, 1.0]}}}, "in_rev-vdW-DF2": {"apart": {"ScBr3*": "Sc to 7 Al; Br to 1 Al (×3)", "Al*": "Al to 4 Al"}, "along_the_path": {"before": {"eV_against_the_top_on_the_structures_mesh": -0.71, "parting_Sc1–Br2_Å": 2.7, "forming_Br2–Al5_Å": 4.25, "bonded": "Sc to 5 Al; Br to 1 Al (×3); Al to 6 Al"}, "top": {"eV_against_the_top_on_the_structures_mesh": 0.0, "parting_Sc1–Br2_Å": 4.46, "forming_Br2–Al5_Å": 2.94, "bonded": "Sc to 6 Al; Br to 1 Al (×2); Al to 6 Al"}, "after": {"eV_against_the_top_on_the_structures_mesh": -0.33, "parting_Sc1–Br2_Å": 5.45, "forming_Br2–Al5_Å": 2.32, "bonded": "Sc to 6 Al; Br to 1 Al (×2); Al to 5 Al"}}, "at_the_top": {"bonds_to_the_slab_Å": {"Sc1–Al(l)": [2.8, 3.04, 3.05, 3.07, 3.15, 3.26], "Br2–Al(l)": [2.42], "Br4–Al(l)": [2.46], "Al5–Al(l)": [2.66, 2.68, 2.72, 2.76, 2.76, 3.16]}, "own_bonds_Å": {"Sc1–Br3": 2.48, "Sc1–Br4": 2.7, "Br2–Al5": 2.94}, "bader_charge_e": -0.56, "bader_charges_e": {"Sc1": 1.45, "Br2": -0.77, "Br3": -0.65, "Br4": -0.76, "Al5": 0.16}, "work_function_eV": {"the_layer_alone": 4.2, "with_it": 4.6}, "wavenumbers_cm-1": "45i 19 28 40 45 62 79 113 137 144 171 191 217 230 303", "structure_Å": "Sc1 0.00 0.00 4.47; Br2 4.25 0.12 5.79; Br3 -0.95 1.89 5.75; Br4 0.59 -2.27 5.82; Al5 6.34 -0.71 3.90; Al(l) 8.86 -1.73 3.96; Al(l) 1.43 1.83 2.34; Al(l) 1.82 -0.92 2.20; Al(l) -1.21 1.81 2.31; Al(l) -0.98 -0.96 2.03; Al(l) 0.38 -2.83 3.44; Al(l) 3.56 0.75 3.55; Al(l) 5.80 1.20 2.10; Al(l) 6.83 -2.85 2.23; Al(l) 4.52 -1.32 2.06; Al(l) 8.26 0.19 2.13"}}, "notes": ["The equation's Al* is a further atom on the whole layer, which is often bound more weakly than the layer's own, and its coverage isn't the layer's. Handing the same piece to the layer's own atoms is another step, the plain splitting."], "doubts": ["Some of these results are doubtful; see the notes after them."], "notes_on_the_results": {"doubts": ["ScBr3* moves distant atoms of the slab or the layer by up to 0.75 Å, so its energy may include a change of the face itself.", "Al* moves distant atoms of the slab or the layer by up to 1.29 Å, so its energy may include a change of the face itself.", "In rev-vdW-DF2 2 of 4 starts of Al* didn't stay as they were. The lowest of those moved an atom of the surface by 1.8 Å, 0.05 eV below the given state, which may be short-lived.", "The top moves an atom of the slab or the layer by 1.51 Å, so it doesn't simply lie on the face as that was cut."]}, "run_times": ["a search for a fragment's layers with the learned potential PET-MAD (84 atoms): 1,716 s on 16 vCPUs (AMD EPYC).", "anneals by molecular dynamics, and relaxations with a learned potential, and not DFT (83 atoms): 96 s on one shared H100.", "relaxations with a learned potential, and not DFT (83 atoms): 1 s on one shared H100.", "rev-vdW-DF2 relaxation of a slab in our DFT code, 5 runs (83 atoms): 60 to 108 s each on 16 vCPUs (AMD EPYC).", "rev-vdW-DF2 single point on a slab in our DFT code, with a search for lower electronic states, 4 runs (83 to 88 atoms): 43 to 574 s each on 16 vCPUs (AMD EPYC, Intel Xeon).", "a search for a fragment's poses with the learned potential PET-MAD (87 atoms): 1,057 s on 16 vCPUs (AMD EPYC).", "a search for a step's saddles with the learned potential PET-MAD (88 atoms): 1,360 s on 16 vCPUs (AMD EPYC).", "rev-vdW-DF2 search for a saddle and its ends in our DFT code, with the learned potential PET-MAD choosing the steps (88 atoms): 818 s on 16 vCPUs (AMD EPYC).", "r²SCAN+rVV10 single point on a slab in our DFT code, with a search for lower electronic states, 2 runs (83 to 88 atoms): 122 to 234 s each on 16 vCPUs (Intel Xeon).", "optB88-vdW single point on a slab in our DFT code, with a search for lower electronic states, 2 runs (83 to 88 atoms): 28 to 40 s each on 16 vCPUs (AMD EPYC).", "RPBE single point on a slab in our DFT code, with a search for lower electronic states, 2 runs (83 to 88 atoms): 32 to 65 s each on 16 vCPUs (AMD EPYC, Intel Xeon).", "rev-vdW-DF2 force constants of an adsorbate by finite differences in our DFT code (88 atoms): 254 s on 16 vCPUs (AMD EPYC)."]}